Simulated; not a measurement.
{"property": "capture of carriers at a defect's level", "host": "wurtzite AlN", "formula": "AlN", "space_group": "P6_3mc", "defect": "a vacancy of Al", "symbol": "v_Al", "level": "(0/-1)", "series": ["Capture at the levels of v_Al in wurtzite AlN", "Capture at the (0/-1) level of v_Al in wurtzite AlN, alone and with a neighbouring defect", "Capture at the (0/-1) level of defects on a site of Al in wurtzite AlN", "Capture at the (0/-1) level of a vacancy on a cation's site, in several hosts"], "method": "Every value is calculated by DFT, and not measured, in our plane-wave PAW DFT code. Each is under its method's name: the screened hybrid HSE06; DD-r²SCAN, which is r²SCAN with a share of 1/ε∞ = 0.236 of unscreened exact exchange; the middle-range hybrid HISS; or plain r²SCAN, whose gap is too narrow. The cell has 160 sites, on r²SCAN's lattice, with one mean-value k-point and smooth cutoffs centred on 480 eV (HSE06 and HISS) and 510 eV (DD-r²SCAN and r²SCAN). Each charge's start came from a search of many sites, shapes and spins in r²SCAN and HSE06, on an earlier build. HSE06 relaxed those starts. To find two states that a downhill path joins, one charge's structure is then given the other charge and relaxed. Each method relaxed both states at those spins, and followed each along the line through the minima, with closed shells kept unpolarised. Lower electronic states were searched for at both minima's structures, and not at the other points. The points take a looser SCF tolerance than the default, which moved a test's energy by under 0.2 meV. Where the carrier leaves its orbital on the defect, the difference of the two curves is extended as a straight line. Levels have Kumagai and Oba's correction (Phys. Rev. B 89, 195205), and count from that method's own band edges. The ions beyond the cell are added, as a second vibration that a point charge displaces, to the relaxation energies, Huang–Rhys factors, light, barriers and cross-sections. Cross-sections follow Alkauskas, Yan and Van de Walle (Phys. Rev. B 90, 075202), on each method's anharmonic curves. All take HSE06's electron–phonon coupling with the bands within 26 meV of the edge, uncorrected for the cell's charge, and a point charge's Sommerfeld factor at HSE06's harmonic mean mass. That analysis is by our own code. There is no spin–orbit coupling, dispersion term, vibrational entropy or narrowing of the gap by vibrations.", "lab_check": {"result": "This kind missed most of the marks that were set before it was compared with measurements. Only its levels passed. The figures are HSE06's, mostly for Si, Ge and GaN, and no gate oxide or silicon nitride was checked.", "levels": "Passed in HSE06 and DD-r²SCAN, and missed in the other two. 55 of 57 were found, and missed by 0.13 eV on average (10% of the gap), and by up to 0.67. DD-r²SCAN's missed by 0.13, HISS's by 0.18 and r²SCAN's by 0.28. Differences within a host missed by 0.14 eV, which is 90% of their mean size, though those over 0.2 eV had the right sign in 93% of pairs. The only three in oxides (Ga₂O₃ and ZnO) were all about 0.4 eV too shallow (34 to 71% of their depth). HSE06's gaps of GaN and AlN are 8% too narrow, and the other hybrids' 5 to 16% too wide. Oxides' gaps may be further off.", "relaxation_energies": "Missed. 20 were too large by 0.17 eV on average (53% of the measured mean), as an offset and not a factor, and the other hybrids' were larger still. In GaN about 0.07 eV of that comes from how the measured ones are defined. Changes within a host were good to 28%, and those over 0.1 eV had the right sign in 96% of pairs. Ten phonon energies were 37% too low, largely as they leave out the ions beyond the cell.", "light": "Missed. All 16 energies were too low, by 0.45 eV on average (17%; DD-r²SCAN's missed by 12% and HISS's by 11%) and by up to 1.3 in ZnO, though changes over 0.2 eV within a host all had the right sign. Ten widths in GaN were within 11% on average, but their order was unreliable.", "cross_sections": "Missed badly. 30 of 44 got a value. The 16 that release under three times their relaxation energy were off by a median factor of 10, and by up to 10⁵. The other 14 were off by a median factor of about 6,000, and by up to 10¹⁰ or more, nearly all too low, as were all 7 at attractive centres.", "barriers": "Missed. The cross-sections' own had a value for only 11, which missed by 0.02 eV on average, or as much as their size. Of the 16 classical barriers on the curves, 8 were under 0.1 eV, and the rest were 0.12 to 2.3 eV. So a high barrier or a small cross-section here doesn't show that the real capture is slow."}, "known_error": "A random sample, of 69 levels of 25 defects, was repeated in HSE06 in a cell about twice as large, at one k-point. In gaps over 2 eV the levels moved by 0.3% of the gap on average, the relaxation energies by 1.5% of their mean and the barriers by 5% of theirs. In narrower gaps those were 1.3%, 7% and 27%, the last mostly in a few cases. Cross-sections typically moved under twofold, but at worst by over 10⁵ (in Ge). By the later, fuller set of those repeats, about one in nine distances between the minima, and one in seven Huang–Rhys factors, moved by 10% or more. Searching 26 crossings in all coordinates changed their barriers by about 20% of their mean, and lowered 5 by over 0.1 eV. In a small cell, VASP's HSE06 repeated 172 sums of the two relaxation energies to 0.3% of their mean in the wider gaps, and to 0.5% in the narrower. In one more it ended in another electronic state, and was 55% higher. A barrier that rests on an extended curve is rough. Searching 61 defects again, with three times the random moves, found a lower state at 7 of their 183 stable charges (4%).", "definitions": "Q is the mass-weighted distance along the straight line from the higher charge's minimum (x = 0) to the lower's (x = 1). A charge's relaxation energy is its energy at the other's structure above its own minimum. Its phonon energy is from the cell's curvature along Q about that minimum, and its Huang–Rhys factor counts the phonons in its relaxation. A barrier on the curves is the least classical energy at which the two states meet, with the carrier at its band's edge. Tunnelling or a crossing off the line can make a real activation energy far lower, and a repulsive centre's field adds to it. Marcus's is (released − λ)²/4λ, for the mean relaxation energy λ, where the two are within twofold. A capture is inverted if it releases more than the final charge's relaxation energy. Light's energies are vertical ones, between the level and that band's edge. They're given where they lie in the gap and both charges keep the carrier on the defect, and don't show that it glows. A width is at half height, for a Gaussian. It takes one vibration along the line for all those in the cell, and so is narrower than they would give wherever soft and stiff ones both take part. A cross-section is for direct capture by many phonons alone, into one final structure, and is the coefficient over √(3kT/m), with the density-of-states mass. It leaves out capture through excited or hydrogen-like states, other vibrations, Auger capture and light, so a real one can be far larger. The carrier is taken to be in its band, though many oxides trap holes by themselves. A host's atom between the sites, with an empty site beside it, has sometimes just swung aside by about 1 Å, with its bonds whole. A small v is a vacancy.", "notes_with_values_in_HSE06_unless_they_name_another_method": ["Some of these results are doubtful; see the notes after them."], "band_gap_eV": {"HSE06": 5.59, "DD-r²SCAN": 6.65, "HISS": 6.62, "r²SCAN": 4.91}, "level_above_valence_band_eV": {"HSE06": 2.0, "DD-r²SCAN": 2.51, "HISS": 2.44, "r²SCAN": 1.52}, "distance_between_the_minima_u½Å": {"HSE06": 1.11, "DD-r²SCAN": 1.19, "HISS": 1.24, "r²SCAN": 0.91}, "longest_move_of_an_atom_Å": {"HSE06": 0.08, "DD-r²SCAN": 0.11, "HISS": 0.12, "r²SCAN": 0.06}, "part_of_each_relaxation_energy_from_ions_beyond_the_cell_eV": 0.2, "states": [{"charge": 0, "net_spin_μB": 3, "structure_in_HSE06": "A 4-fold site of Al is empty.", "relaxation_energy_eV": {"HSE06": 0.63, "DD-r²SCAN": 0.71, "HISS": 0.81, "r²SCAN": 0.52}, "phonon_energy_meV": {"HSE06": 52, "DD-r²SCAN": 57, "HISS": 59, "r²SCAN": 56}, "Huang_Rhys_factor": {"HSE06": 10.0, "DD-r²SCAN": 11.0, "HISS": 12.0, "r²SCAN": 7.5}}, {"charge": -1, "net_spin_μB": 2, "structure_in_HSE06": "A 4-fold site of Al is empty.", "relaxation_energy_eV": {"HSE06": 0.64, "DD-r²SCAN": 0.71, "HISS": 0.83, "r²SCAN": 0.46}, "phonon_energy_meV": {"HSE06": 60, "DD-r²SCAN": 60, "HISS": 62, "r²SCAN": 60}, "Huang_Rhys_factor": {"HSE06": 9.1, "DD-r²SCAN": 10.0, "HISS": 12.0, "r²SCAN": 6.2}}], "electron_capture": {"reaction": "v_Al(0) + e⁻ → v_Al(-1)", "centre": "neutral", "energy_released_eV": {"HSE06": 3.59, "DD-r²SCAN": 4.14, "HISS": 4.18, "r²SCAN": 3.39}, "barrier_rests_on_an_extended_curve_in": "HSE06, HISS and r²SCAN", "barrier_on_the_curves_eV": {"HSE06": "over 2.5", "DD-r²SCAN": "not found, as the level stops moving", "HISS": "over 2.5", "r²SCAN": "over 2.5"}, "Marcus's_barrier_eV": {"HSE06": "over 2.5", "DD-r²SCAN": "over 2.5", "HISS": "over 2.5", "r²SCAN": "over 2.5"}, "emitted_light_eV": {"HSE06": 2.95, "DD-r²SCAN": 3.43, "HISS": 3.35, "r²SCAN": 2.93}, "its_width_at_0_K_eV": {"DD-r²SCAN": 0.41, "HISS": 0.51, "r²SCAN": 0.41}, "absorbed_light_that_frees_the_carrier_eV": {"HSE06": 4.22, "DD-r²SCAN": 4.85, "HISS": 4.99, "r²SCAN": 3.91}, "doubts_on_the_cross_section": "In HSE06 the capture releases over three times its relaxation energy, where one vibration gives far too little, and other routes usually take over.", "direct_multiphonon_cross_section_at_300_K_cm²": {"HSE06": "under 1e-24", "HISS": "under 1e-24", "r²SCAN": "under 1e-24"}, "in_HSE06": {"coupling_eV_per_u½Å": 0.0083, "coupling_taken_at": "v_Al(-1)", "Sommerfeld_factor_at_300_K": 1.0}}, "hole_capture": {"reaction": "v_Al(-1) + h⁺ → v_Al(0)", "centre": "attractive", "energy_released_eV": {"HSE06": 2.0, "DD-r²SCAN": 2.51, "HISS": 2.44, "r²SCAN": 1.52}, "barrier_rests_on_an_extended_curve_in": "DD-r²SCAN, HISS and r²SCAN", "barrier_on_the_curves_eV": {"DD-r²SCAN": "1.5 to 2.3, by where the extension begins"}, "Marcus's_barrier_eV": {"HSE06": 0.73, "DD-r²SCAN": 1.14, "HISS": 0.79, "r²SCAN": 0.53}, "emitted_light_eV": {"HSE06": 1.37, "DD-r²SCAN": 1.8, "HISS": 1.63, "r²SCAN": 0.99}, "its_width_at_0_K_eV": {"HSE06": 0.5, "DD-r²SCAN": 0.49, "HISS": 0.51, "r²SCAN": 0.48}, "absorbed_light_that_frees_the_carrier_eV": {"HSE06": 2.64, "DD-r²SCAN": 3.22, "HISS": 3.27, "r²SCAN": 1.98}, "doubts_on_the_cross_section": "In HSE06 the capture releases over three times its relaxation energy, where one vibration gives far too little, and other routes usually take over. An attractive centre often captures much faster through its hydrogen-like states.", "direct_multiphonon_cross_section_at_300_K_cm²": {"HSE06": 3.9e-19, "HISS": 2.2e-20, "r²SCAN": 2.3e-17}, "its_range_among_the_hybrids_in_decades": 1.2, "in_HSE06": {"coupling_eV_per_u½Å": 0.06, "coupling_taken_at": "v_Al(-1)", "Sommerfeld_factor_at_300_K": 16.0, "coefficient_at_300_K_cm³_per_s": 3.6e-12, "cross_section_cm²": {"150 K": 4.1e-19, "450 K": 7e-19}, "its_activation_energy_near_300_K_eV": 0.02}}, "agreement_between_methods": {"the_level_lies": {"in the gap's lower half": "HSE06, DD-r²SCAN, HISS and r²SCAN"}, "the_lower_barrier_on_the_curves_is": {"the hole's": "HSE06, HISS and r²SCAN"}, "the_electron's_capture_is": {"inverted": "HSE06, DD-r²SCAN, HISS and r²SCAN"}, "the_hole's_capture_is": {"inverted": "HSE06, DD-r²SCAN, HISS and r²SCAN"}, "range_of_λ_among_the_hybrids_as_percent_of_its_mean": 26}, "atoms_in_HSE06": {"orbital_that_takes_the_carrier": "By Löwdin's projections at x = 0.5 and one k-point, which can make like atoms differ, it has 43% on N3 (mostly p) and 34% on N1 (mostly p), and 3% on the half of the atoms that is furthest from the defect.", "bonds_and_near_distances_that_change_most_Å_from_0_to_-1": ["N2–N1 3.365 → 3.449", "N1–N4 3.368 → 3.451", "Al4–N3 1.882 → 1.805", "N2–N4 3.454 → 3.524", "Al6–N3 1.864 → 1.803", "N3–Al5 1.864 → 1.802", "N1–Al3 1.857 → 1.801", "Al1–N1 1.856 → 1.801", "N1–Al2 1.856 → 1.815"], "shortest_distances_between_a_vacancy's_neighbours_Å": ["N–N 3.37 → 3.40 (3.07 in the perfect crystal)", "N–N 3.36 → 3.45 (3.07 in the perfect crystal)", "N–N 3.37 → 3.45 (3.07 in the perfect crystal)", "N–N 3.45 → 3.45 (3.11 in the perfect crystal)", "N–N 3.45 → 3.45 (3.11 in the perfect crystal)", "N–N 3.45 → 3.52 (3.11 in the perfect crystal)"], "columns": "atom | place at x = 0, in Å from the defect's middle | move to x = 1, in Å | moments at x = 0 and 1, in μB | Bader charges likewise", "nearest_atoms": ["N1 | 0.00 0.00 2.06 | 0.02 0.01 0.06 | 0.48 0.07 | -2.01 -2.37", "N2 | 1.72 -1.00 -0.65 | 0.04 -0.02 -0.03 | 0.62 0.70 | -1.87 -1.78", "N3 | -1.73 -1.00 -0.65 | 0.04 0.02 0.01 | 0.62 0.07 | -1.87 -2.37", "N4 | 0.00 2.00 -0.65 | 0.00 0.04 -0.02 | 0.63 0.70 | -1.86 -1.78", "Al1 | 1.57 -0.91 2.48 | -0.03 0.02 0.02 | 0.02 0.00 | 2.48 2.48", "Al2 | -1.57 -0.91 2.48 | 0.05 0.03 -0.02 | 0.02 0.01 | 2.48 2.48", "Al3 | 0.00 1.81 2.48 | 0.01 -0.04 0.02 | 0.02 0.00 | 2.48 2.48", "Al4 | -1.55 -0.89 -2.52 | -0.01 -0.01 0.08 | 0.03 0.00 | 2.48 2.48", "Al5 | -3.13 0.03 0.02 | 0.05 -0.05 -0.03 | 0.03 0.00 | 2.48 2.48", "Al6 | -1.54 -2.73 0.02 | -0.01 0.07 -0.03 | 0.03 0.00 | 2.48 2.48"]}, "curves_in_HSE06": {"columns": "x | Q in u½Å | the cell's energy in eV above its own minimum, of v_Al(0) | of v_Al(-1). Brackets mark a point that the curve leaves out, as one charge's electrons are changing their state there or before it, and a dash one that wasn't obtained.", "points": ["-2.50 | -2.79 | 2.599 | –", "-1.85 | -2.07 | 1.407 | –", "-1.23 | -1.37 | 0.606 | –", "-0.58 | -0.65 | 0.136 | (0.659)", "0.00 | 0.00 | 0.000 | (0.440)", "0.25 | 0.28 | 0.026 | 0.270", "0.50 | 0.56 | 0.104 | 0.126", "0.75 | 0.84 | 0.238 | 0.032", "1.00 | 1.11 | 0.432 | 0.000", "1.52 | 1.70 | 1.042 | 0.153", "2.03 | 2.26 | 1.904 | 0.614", "2.53 | 2.82 | (3.023) | 1.411", "3.05 | 3.40 | – | 2.611"]}, "host_crystal": {"primitive_cell_Å": ["3.1071 0.0000 0.0000", "-1.5536 2.6908 0.0000", "0.0000 0.0000 4.9789"], "supercell_matrix": [[-4, 0, 0], [1, -2, 2], [2, 5, 0]], "nearest_image_Å": 12.4, "means_over_directions_in_r²SCAN": {"optical_permittivity": 4.24, "static_permittivity": 8.23, "mean_longitudinal_optical_phonon_meV": 113}, "masses_of_one_band_and_valley_in_HSE06": {"electron": {"density_of_states": 0.3, "harmonic_mean": 0.3}, "hole": {"density_of_states": 1.6, "harmonic_mean": 0.64}}}, "notes_on_the_results": {"notes_with_values_in_HSE06_unless_they_name_another_method": ["In HSE06 the carrier changes its orbital on the defect between the minima. The curves keep to one orbital, so barriers beyond that change are less sure.", "In DD-r²SCAN the level stops moving along the line before it reaches the conduction band. An excited state, which an extended curve may follow, or other motions could still take it there, so this doesn't show that electrons are captured slowly.", "In DD-r²SCAN the carrier moves to other atoms on the way to the conduction band, and the curves follow it. Its first orbital might still reach the band."]}, "run_times": ["HSE06 relaxation and search for lower electronic states in our DFT code, 3 runs (159 atoms): 16 to 26 s each on one H200.", "HSE06 in our DFT code: both charges' relaxations, the points of both curves, and the searches for lower electronic states (159 atoms): 143 s on one H200.", "HSE06 relaxation of the perfect supercell, and band edges in the primitive cell, in our DFT code (160 atoms): 16 s on one H200.", "HSE06 electron–phonon couplings with the band edges in our DFT code (159 atoms): 102 s on one H200.", "DD-r²SCAN in our DFT code: both charges' relaxations, the points of both curves, and the searches for lower electronic states (159 atoms): 161 s on one H200.", "DD-r²SCAN relaxation of the perfect supercell, and band edges in the primitive cell, in our DFT code (160 atoms): 17 s on one H200.", "HISS in our DFT code: both charges' relaxations, the points of both curves, and the searches for lower electronic states (159 atoms): 194 s on one H200.", "HISS relaxation of the perfect supercell, and band edges in the primitive cell, in our DFT code (160 atoms): 34 s on one H200.", "r²SCAN in our DFT code: both charges' relaxations, the points of both curves, and the searches for lower electronic states (159 atoms): 586 s on 32 vCPUs (Intel Xeon).", "r²SCAN relaxation of the perfect supercell, and band edges in the primitive cell, in our DFT code (160 atoms): 12 s on one H200."]}